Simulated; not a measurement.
{"formula": "Er3Pd8Sb4", "space_group": "Fm-3m", "property": "Mössbauer parameters", "of": {"nucleus": "121Sb"}, "method": {"name": "r²SCAN", "program": "our DFT code", "known_error": "In our tests its isomer shifts missed 16 measured ones by 0.5 mm/s on average, and its quadrupole couplings missed 83 measured ones of various elements, three of them Sb's, by 10% in the median."}, "notes": ["The parameters are for atoms at rest. Velocities are for the γ ray of 37.13 keV. The coupling is eQVzz, for the ground level's tabulated quadrupole moment Q of −543 mb (Stone, IAEA, INDC(NDS)-0833, 2021). A site's number counts its element's sites in the structure's order.", "The isomer shift is against InSb, from the density at the nucleus by a straight line that is fitted to the measured shifts of 16 sites. In our tests that line put InSb itself at +0.47 mm/s, and not at zero. How well it ranks similar crystals hasn't been tested. Any hyperfine field from the 4f moments of Er is left out.", "Spin–orbit coupling is left out, which can move the gradients at and beside Sb. In our tests it moved some heavy elements' by next to nothing, and Bi's in Bi₂Se₃ by over half.", "The remaining notes are on the crystal's structure and ground state.", "Er is calculated as trivalent, with its 4f electrons held in the core, so their moment and levels are left out. Its PAW file is pslibrary's, regenerated with an added f projector that was set by agreement with VASP.", "The ground state's values with spin–orbit coupling are our DFT code's without it, plus the changes that VASP finds in r²SCAN, since our DFT code can't add it with our PAW files that hold 4f electrons in the core."], "structure": {"cell": {"a": 13.124}, "sites": [["Er", "24e", 0.2262, 0, 0], ["Pd", "32f", 0.1667, 0.1667, 0.1667], ["Pd", "32f", 0.3814, 0.3814, 0.3814], ["Sb", "4a", 0, 0, 0], ["Sb", "4b", 0.5, 0.5, 0.5], ["Sb", "24d", 0, 0.25, 0.25]], "relaxed_in": "r²SCAN", "starting_structure": "a calculated one from the Materials Project"}, "values": {"sites": {"Sb1": {"isomer_shift_mm_per_s": 1.02, "quadrupole_coupling_mm_per_s": 0}, "Sb2": {"isomer_shift_mm_per_s": 3.7, "quadrupole_coupling_mm_per_s": 0}, "Sb3": {"isomer_shift_mm_per_s": 2.54, "quadrupole_coupling_mm_per_s": 4.32, "Vzz_1e21_V_per_m2": -9.85, "asymmetry": 0.8, "Vzz_axis": "along ⟨110⟩"}}, "mean_isomer_shift_mm_per_s": 2.49}, "ground_state": {"method": "r²SCAN", "program": "our DFT code", "energy_above_hull_meV_per_atom": 35, "magnetic_order_without_4f_moments": "none"}, "notes_on_the_results": {"notes": ["By Löwdin's projections, Sb1's valence shell holds 1.48 s and 3.90 p electrons; Sb2's valence shell holds 1.39 s and 3.54 p electrons; Sb3's valence shell holds 1.47 s and 3.62 p electrons, of which the p orbital along the axis of Vzz holds 1.26 electrons, and the two across it 1.18 each on average. These counts move charge from anions to cations, so they compare only between sites with like neighbours, and to about 0.03 electron. In our tests an imbalance of under 0.2 electron followed the gradient poorly. In a few test crystals an s electron was worth about −19 mm/s of shift, and a p electron +1."]}, "run_times": {"this_property": ["Our DFT code, r²SCAN single point with electric field gradients (30 atoms, 6×6×6 k-mesh): 19 s on 16 vCPUs (AMD EPYC).", "Our DFT code, r²SCAN single point with electric field gradients (30 atoms, 5×5×5 k-mesh): 1.7 min on 4 vCPUs (Intel Xeon).", "Our DFT code, r²SCAN single point (30 atoms, 6×6×6 k-mesh): 81 s on 16 vCPUs (Intel Xeon).", "Together these used 33 vCPU-minutes."]}}